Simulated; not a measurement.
{"formula": "TlCoNbSe3", "space_group": "P2_1/m", "property": "relaxed structure and formation energy", "method": {"name": "r²SCAN", "program": "our DFT code", "known_error": "On compounds other than oxides and halides in our tests, it missed measured formation enthalpies by 0.06 eV per atom and volumes by 1.6% on average. Its competing phases and elements may have used any of our builds. Put on one zero, their energies agreed within 0.13 meV per atom in nine of ten, but about one magnetic run in fifty ended in another state."}, "notes": ["A learned potential took the relaxation's first steps, and DFT finished it. No distortion of lower symmetry was looked for, except any that an order of spins or orbitals brings, so the crystal may be unstable against one.", "The values with spin–orbit coupling rest on a further run, with no atom moved and the spins started along c. All the others leave it out. In our tests on six compounds, our DFT code and VASP differed by 0.01 eV per atom on average in the coupling's effect on the formation energy.", "The hull is built from a list of measured and predicted phases of these elements, in the same method. Most of those were relaxed by a learned potential and then loosely by DFT, which in a few left the potential's cell as it was.", "In our tests the cohesive energies of 22 transition metals missed by 0.4 eV per atom on average, and a compound carries its elements' errors in proportion.", "Without spin–orbit coupling, which lowers free atoms of Tl, Pb, Bi and Po, the cohesive energy is too high.", "A label such as Se1 counts that element's sites, in the structure's order.", "Our list of phases has no other structure of this formula, so none was compared.", "Its gap is called direct or indirect in the zone of the magnetic cell, which is twice as large as the crystal's primitive cell and folds its bands.", "r²SCAN's large moments can open a gap in a chalcogenide or pnictide of Fe, Co or Ni that is really a metal, as FeSe is, though a real gap may also be over twice as wide.", "r²SCAN can choose the wrong magnetic order, or give one to a crystal that really has none.", "r²SCAN puts the magnetic metals Cr, Fe and Co too low in energy beside many of their compounds, so this crystal's energy above the hull may be too high."], "caution": "Some of these results are doubtful; see the notes after them.", "values": {"formation_energy_eV_per_atom": -0.677, "energy_above_hull_meV_per_atom": 20, "cohesive_energy_eV_per_atom": 4.15, "band_gap_eV": 0.12, "gap_is_direct": false, "least_direct_gap_eV": 0.23, "density_g_per_cm3": 7.06, "volume_Å3_per_atom": 23.26, "magnetic_order": "antiferromagnetic", "kind_of_order_is_decided_in_this_method": true, "net_moment_μB_per_formula_unit": 0.0, "formation_energy_with_spin_orbit_eV_per_atom": -0.653, "band_gap_with_spin_orbit_eV": 0.1, "dimensions_of_bonding": 3, "is_polar": false, "nearest_neighbours_Å": {"Co–Se": 2.37, "Nb–Se": 2.54, "Tl–Se": 3.14}, "neighbours": {"Tl": "7 Se at 3.14 to 3.53 Å and 2 Tl at 3.65 Å [1 more Se at 4.18 Å]", "Co": "4 Se (1 at 2.37, 2 at 2.42 and 1 at 2.44 Å), 2 Co at 2.72 Å and 2 Nb at 2.77 Å [CoSe₄ tetrahedron, angles 98 to 117°]", "Nb": "6 Se at 2.54 to 2.75 Å and 2 Co at 2.77 Å [NbSe₆ octahedron, angles 78 to 106°]", "Se1": "1 Co at 2.37 Å, 2 Nb at 2.59 Å and 2 Tl at 3.36 Å", "Se2": "3 Co (2 at 2.42 and 1 at 2.44 Å), 1 Nb at 2.54 Å and 3 Tl (1 at 3.44 and 2 at 3.53 Å)", "Se3": "3 Nb (2 at 2.70 and 1 at 2.75 Å) and 2 Tl at 3.14 Å"}, "shortest_distances_of_other_pairs_Å": {"Nb–Nb": 3.65}, "lowest_mixture_of_other_formulas": [{"formula": "TlNb3Se6", "space_group": "P6_3/mcm", "share_of_atoms": 0.417, "formation_energy_eV_per_atom": -0.983, "structure_is_by_analogy": true}, {"formula": "Tl3NbSe4", "space_group": "I-43m", "share_of_atoms": 0.333, "formation_energy_eV_per_atom": -0.711, "structure_is_from": "the Materials Project"}, {"formula": "CoSe", "space_group": "F-43m", "share_of_atoms": 0.167, "formation_energy_eV_per_atom": -0.304, "structure_is_by_analogy": true}, {"formula": "Co", "share_of_atoms": 0.083}], "energy_above_that_mixture_meV_per_atom": 20}, "structure": {"cell": {"a": 8.306, "b": 3.645, "c": 9.956, "beta": 112.2}, "sites": [["Tl", "2e", 0.0119, 0.25, 0.211], ["Co", "2e", 0.4756, 0.25, 0.8928], ["Nb", "2e", 0.531, 0.25, 0.3186], ["Se", "2e", 0.2414, 0.25, 0.6642], ["Se", "2e", 0.319, 0.25, 0.0567], ["Se", "2e", 0.669, 0.25, 0.6164]], "relaxed_in": "r²SCAN", "before_relaxation": {"source": "a calculated one from the Alexandria database", "space_group": "P2_1/m", "cell": {"a": 8.408, "b": 3.597, "c": 10.005, "beta": 111.55}, "sites": [["Tl", "2e", 0.0208, 0.25, 0.2093], ["Co", "2e", 0.4768, 0.25, 0.8938], ["Nb", "2e", 0.5317, 0.25, 0.3172], ["Se", "2e", 0.2423, 0.25, 0.6714], ["Se", "2e", 0.3242, 0.25, 0.0561], ["Se", "2e", 0.6671, 0.25, 0.6132]]}}, "notes_on_the_results": {"notes": ["Through its 7 Se, Tl shares faces with 2 Tl and 1 Nb, edges with 2 Tl, 3 Co and 1 Nb, and corners with 5 Co and 8 Nb. Through its 4 Se, Co shares edges with 3 Tl, 2 Co and 2 Nb, and corners with 5 Tl, 2 Co (Co–Se–Co 98°) and 1 Nb. Through its 6 Se, Nb shares a face with 1 Tl, edges with 1 Tl, 2 Co and 4 Nb, and corners with 8 Tl and 1 Co.", "The formation energy is relative to hcp Tl, ferromagnetic fcc Co (lower in r²SCAN than its usual form), bcc Nb and trigonal Se.", "Spin–orbit coupling changes the gap by at most a third, and on average narrows the direct gaps by under a third of the least one, so the bands are taken not to be inverted by it. Its band edges weren't searched for again with spin–orbit coupling, so its gap with that may be too wide."]}, "run_times": {"relaxation_and_ground_state": ["The learned potential PET-OMat, first guess at the structure, which DFT may not use (12 atoms): 9 s on 4 vCPUs (AMD EPYC).", "Our DFT code, r²SCAN single point, 2 runs (12 atoms): 26 s (120 k-points, light settings) and 35 s (40 k-points, spin-polarised) on 4 vCPUs (Intel Xeon).", "Our DFT code, r²SCAN single point, 20 runs (spin-polarised, light settings): from 11 s (12 atoms, 120 k-points) to 1.9 min (48 atoms, 36 k-points) on 16 vCPUs, summing to 10 min.", "Our DFT code, r²SCAN relaxation, 5 runs (spin-polarised): from 37 s (12 atoms, 320 k-points, 2 steps) to 3.8 min (48 atoms, 36 k-points, 8 steps) on 16 vCPUs (Intel Xeon), summing to 9.9 min.", "Our DFT code, r²SCAN single point, 4 runs (12 atoms, 120 k-points, spin-polarised, light settings): 31 to 49 s each on 16 vCPUs (Intel Xeon), summing to 2.6 min.", "Our DFT code, r²SCAN single point with band energies, 4 runs (24 atoms, spin-polarised): from 24 s (24 k-points, bands at 14 k-points) to 2.0 min (160 k-points, bands at 99 k-points) on 16 vCPUs (Intel Xeon), summing to 4.7 min.", "Our DFT code, r²SCAN+SOC single point with band energies (24 atoms, 24 k-points, bands at 14 k-points): 91 s on 16 vCPUs (Intel Xeon).", "Together these used 7.8 vCPU-hours."]}}